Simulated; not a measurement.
{"material": "amorphous SiO₂/largely crystalline HfO₂ with an oxide layer of Ge, at 3.6×10¹⁴ cations/cm²", "family": "thinner and thicker dipole layers between amorphous silica and largely crystalline hafnia", "design": {"dopant": "Ge", "codopant": null, "share": 50, "cations": 4}, "added_cations_1e14_per_cm2": {"Ge": 3.63}, "method": "Learned potentials made this structure. NEP89 quenched the two films, and PET-MAD relaxed them, and then, with every mass set to 25 u, melted the middle of the stack at 5000 K, held it at 3200 K for 4.5 ps, cooled it to 1400 K in 9 ps and then to 100 K, and relaxed it. r²SCAN at 500 eV (PAW, Γ point, dipole correction) then relaxed it for up to 12 steps, towards 0.12 eV/Å. Atoms tagged 0 stayed where the potentials put them, and those tagged 2 moved as one body. The undoped stacks' and crystalline oxides' values were calculated beforehand in the DFT code, with the same PAW files. A threshold shift is the vacuum step of a blank, which is the same stack with a layer of HfO₂, less this stack's. The blank's layer has as many cations as this one. What HSE06 adds to the blank is taken from a blank with eight. No cell was tested for whether bonds still join the silica to the hafnia.", "check_against_measurements": "At this dose the method failed its check. With La, Al and Y, mean shifts from the blank were 0.165 V off, where predicting no shift gives 0.166, though the three came out in the measured order. From the stack with no layer, which wasn't the check's zero, they were 0.05 V off. The measured values were interpolated or scaled from other doses, and the other elements and quantities are unchecked at this one. No measured shift was compared for Ge.", "limits": "There is no silicon channel, gate metal or fixed charge, and the layer was put at the interface by hand. The potentials have no explicit long-range electrostatics. PET-MAD's energies favour large dipoles more than r²SCAN's do, so it probably exaggerates differences between layers. The slab's free faces can set its gap. The melt's height is fixed by an assumed volume for each oxide, which the added thickness mostly repeats.", "note": "This is one small glass. Its step scatters from glass to glass by 0.6 to 1.2 V, depending on the layer, so only the mean of many is a prediction. A state's shares are as the DFT code divides it among the atoms, and another division would give other shares.", "zero_of_the_shifts": "The blank only adds HfO₂ to HfO₂, which should shift nothing, yet its vacuum step lies 0.21 ± 0.05 V from that of the stack with no layer, for an unknown cause. So the zero of these shifts is unsure by about that much, and those from the blank were mostly more negative than the measured ones.", "threshold_shift_of_all_cells_V": {"mean": 0.013, "standard_error": 0.075, "cells": 125, "mean_from_the_stack_with_no_layer": 0.232}, "r2SCAN": {"vacuum_step_hafnia_less_silica_eV": -0.829, "slab_gap_eV": 3.739, "highest_filled_state_shares": {"O": 0.94, "Si": 0.0, "Hf": 0.05, "Ge": 0.0}, "lowest_empty_state_shares": {"O": 0.54, "Si": 0.01, "Hf": 0.18, "Ge": 0.27}, "threshold_shift_V": 0.166, "largest_force_left_eV_per_angstrom": 0.113, "dopants": {"Ge": {"effective_coordination_number": 3.99, "oxygen_bond_angstrom": 1.753, "share_of_its_oxygens_on_Si": 0.27, "share_of_its_oxygens_on_Hf": 0.73}}, "Si_O_Si_bridges": 43, "oxygens_on_one_Si": 10, "O_O_bonds": 0}, "structure_from_the_learned_potentials": {"cell_angstrom": [10.5, 10.5, 28.0], "elements": "O O O O O O O O O Si O O Si Si O Si Si Si O O O O O O O Si O O O O O Si O O O O O O O O O O Si Si Si O Si O O O Si O O O Si Si O O Si Si Si O Si O Si Si O O Si O Si Si O Hf O O Hf Hf Hf O O Hf Hf O O O O Hf O O O O Hf Hf Hf Hf Hf O O O O Hf Hf O O O Hf O Hf O O O Hf Hf O O Hf O O Hf O Hf O O O Hf Hf O O O O O O Hf O O O O O O O O O O O Ge O O O O O Ge Ge O O Ge", "tags": "011011101101010001010010001001110010000111001101111111010001000001001111211122121221111211221111112221122222122211212222221212211111221222121111111111111111", "positions_angstrom": [[2.528, 2.356, 7.882], [2.925, 8.029, 11.074], [0.927, 9.281, 10.008], [9.384, 2.866, 5.609], [2.601, 2.532, 12.468], [8.78, 6.474, 12.225], [4.964, 7.845, 16.321], [5.701, 1.542, 8.267], [4.069, 2.187, 10.277], [1.697, 7.852, 10.05], [9.777, 0.232, 5.878], [0.766, 6.723, 10.802], [1.121, 2.605, 8.656], [9.387, 0.761, 12.602], [4.651, 5.591, 5.339], [5.046, 5.304, 8.493], [5.757, 1.38, 6.654], [9.826, 9.511, 9.915], [10.267, 6.33, 7.694], [8.343, 2.023, 12.536], [6.161, 8.542, 7.996], [0.676, 4.146, 8.499], [7.071, 5.967, 15.834], [8.3, 8.687, 6.327], [2.06, 7.514, 8.48], [2.782, 2.344, 6.263], [3.012, 0.149, 11.411], [6.246, 7.569, 5.553], [6.214, 5.723, 7.461], [9.436, 0.087, 11.09], [9.147, 8.082, 10.271], [9.642, 6.645, 10.827], [2.756, 3.814, 5.575], [6.211, 10.37, 6.18], [6.705, 2.165, 10.56], [10.495, 1.789, 7.814], [9.468, 9.701, 8.333], [2.093, 6.323, 6.17], [4.251, 1.66, 6.041], [4.988, 9.219, 10.165], [1.42, 2.051, 10.156], [4.69, 9.047, 12.766], [6.706, 8.83, 6.499], [8.045, 3.649, 6.195], [3.891, 9.29, 11.369], [5.831, 3.192, 12.86], [3.29, 5.213, 6.158], [6.564, 9.715, 14.717], [0.332, 1.246, 13.14], [4.619, 6.696, 9.211], [5.018, 3.251, 14.264], [5.548, 4.073, 9.363], [6.035, 0.707, 12.617], [8.64, 8.175, 15.171], [1.117, 7.121, 7.208], [6.771, 2.058, 12.155], [1.428, 1.684, 5.614], [7.371, 4.934, 5.367], [9.78, 4.975, 8.46], [2.754, 1.731, 11.07], [6.162, 5.963, 5.856], [6.855, 2.518, 6.218], [9.676, 9.382, 6.762], [8.59, 4.231, 7.635], [10.389, 1.69, 6.182], [5.653, 7.937, 9.409], [3.717, 4.89, 7.688], [0.492, 8.458, 6.517], [6.132, 9.707, 13.157], [9.224, 5.37, 9.919], [5.476, 2.471, 9.567], [8.178, 9.717, 15.143], [3.57, 9.081, 22.661], [5.29, 6.232, 14.994], [8.878, 4.268, 16.374], [3.473, 5.552, 19.056], [1.821, 2.68, 22.231], [1.821, 7.93, 22.228], [1.8, 1.946, 14.18], [7.073, 6.64, 22.597], [4.854, 5.407, 16.952], [3.57, 5.266, 21.13], [5.321, 7.929, 22.229], [0.137, 8.054, 18.947], [2.044, 5.508, 16.826], [4.012, 1.953, 14.586], [7.37, 2.446, 18.024], [0.074, 0.016, 21.13], [0.282, 6.004, 14.263], [1.267, 3.558, 15.072], [0.069, 3.831, 22.654], [5.32, 9.396, 20.841], [1.695, 1.373, 18.455], [5.52, 1.36, 18.565], [5.411, 7.053, 18.436], [2.013, 5.439, 14.81], [6.906, 4.187, 17.126], [7.007, 5.4, 18.812], [0.072, 6.642, 22.597], [3.572, 1.391, 22.603], [1.822, 4.145, 20.839], [9.018, 6.274, 15.23], [1.903, 7.207, 18.52], [8.823, 9.4, 20.837], [1.823, 1.418, 20.649], [8.824, 6.671, 20.643], [8.821, 2.678, 22.224], [0.072, 9.083, 22.655], [8.802, 0.979, 18.25], [7.068, 3.829, 22.65], [5.318, 1.417, 20.643], [7.072, 1.39, 22.594], [8.974, 7.098, 18.633], [0.183, 4.292, 17.337], [5.321, 6.668, 20.646], [10.308, 2.408, 17.854], [5.319, 2.679, 22.224], [8.82, 4.148, 20.836], [8.826, 1.42, 20.641], [0.07, 5.265, 21.129], [1.824, 6.667, 20.646], [7.071, 0.013, 21.128], [0.121, 0.22, 18.98], [3.571, 3.832, 22.657], [2.131, 3.348, 18.032], [7.07, 5.265, 21.129], [3.571, 0.014, 21.134], [4.881, 3.189, 17.989], [3.428, 9.839, 14.913], [3.7, 8.047, 18.754], [1.926, 8.274, 16.765], [2.226, 1.181, 16.337], [1.824, 9.394, 20.837], [8.822, 7.932, 22.225], [7.175, 7.954, 18.398], [3.571, 6.64, 22.601], [0.071, 1.39, 22.601], [5.318, 4.146, 20.834], [3.538, 0.646, 18.907], [7.072, 9.081, 22.654], [7.086, 0.161, 19.055], [3.29, 7.029, 14.58], [8.906, 10.341, 13.827], [6.728, 7.143, 10.352], [6.079, 3.428, 15.424], [3.572, 4.365, 17.795], [6.163, 6.492, 13.235], [9.904, 6.478, 16.922], [7.262, 8.912, 12.319], [8.54, 0.036, 16.495], [10.492, 5.309, 19.009], [3.88, 0.705, 15.899], [3.331, 8.335, 15.805], [4.027, 4.583, 14.325], [5.285, 0.502, 16.788], [7.168, 7.209, 12.027]]}, "structure_after_r2SCAN": {"cell_angstrom": [10.5, 10.5, 28.0], "elements": "O O O O O O O O O Si O O Si Si O Si Si Si O O O O O O O Si O O O O O Si O O O O O O O O O O Si Si Si O Si O O O Si O O O Si Si O O Si Si Si O Si O Si Si O O Si O Si Si O Hf O O Hf Hf Hf O O Hf Hf O O O O Hf O O O O Hf Hf Hf Hf Hf O O O O Hf Hf O O O Hf O Hf O O O Hf Hf O O Hf O O Hf O Hf O O O Hf Hf O O O O O O Hf O O O O O O O O O O O Ge O O O O O Ge Ge O O Ge", "tags": "011011101101010001010010001001110010000111001101111111010001000001001111211122121221111211221111112221122222122211212222221212211111221222121111111111111111", "positions_angstrom": [[2.528, 2.356, 7.882], [2.931, 8.043, 11.084], [0.946, 9.275, 10.005], [9.384, 2.866, 5.609], [2.624, 2.571, 12.434], [8.811, 6.449, 12.207], [5.096, 7.767, 16.154], [5.701, 1.542, 8.267], [4.088, 2.208, 10.259], [1.717, 7.848, 10.051], [9.777, 0.232, 5.878], [0.808, 6.688, 10.777], [1.121, 2.605, 8.656], [9.441, 0.774, 12.52], [4.651, 5.591, 5.339], [5.046, 5.304, 8.493], [5.757, 1.38, 6.654], [9.848, 9.5, 9.899], [10.267, 6.33, 7.694], [8.417, 2.055, 12.476], [6.161, 8.542, 7.996], [0.676, 4.146, 8.499], [7.198, 5.857, 15.602], [8.3, 8.687, 6.327], [2.06, 7.514, 8.48], [2.782, 2.344, 6.263], [3.043, 0.17, 11.401], [6.246, 7.569, 5.553], [6.214, 5.723, 7.461], [9.446, 0.117, 11.008], [9.202, 8.058, 10.268], [9.689, 6.619, 10.822], [2.756, 3.814, 5.575], [6.211, 10.37, 6.18], [6.761, 2.123, 10.494], [10.495, 1.789, 7.814], [9.468, 9.701, 8.333], [2.093, 6.323, 6.17], [4.251, 1.66, 6.041], [4.972, 9.22, 10.11], [1.428, 2.049, 10.149], [4.774, 9.042, 12.686], [6.706, 8.83, 6.499], [8.045, 3.649, 6.195], [3.912, 9.301, 11.342], [5.867, 3.181, 12.714], [3.29, 5.213, 6.158], [6.682, 9.579, 14.616], [0.395, 1.227, 13.045], [4.607, 6.688, 9.22], [5.073, 3.192, 14.127], [5.577, 4.077, 9.351], [6.144, 0.698, 12.605], [8.79, 8.07, 14.948], [1.117, 7.121, 7.208], [6.848, 2.045, 12.088], [1.428, 1.684, 5.614], [7.371, 4.934, 5.367], [9.78, 4.975, 8.46], [2.775, 1.751, 11.051], [6.162, 5.963, 5.856], [6.855, 2.518, 6.218], [9.676, 9.382, 6.762], [8.59, 4.231, 7.635], [10.389, 1.69, 6.182], [5.648, 7.927, 9.39], [3.717, 4.89, 7.688], [0.492, 8.458, 6.517], [6.224, 9.672, 13.073], [9.236, 5.348, 9.925], [5.5, 2.476, 9.56], [8.301, 9.601, 15.001], [3.718, 8.932, 22.456], [5.39, 6.168, 14.855], [9.005, 4.141, 16.141], [3.615, 5.414, 18.865], [1.968, 2.532, 22.026], [1.969, 7.781, 22.024], [1.835, 1.913, 14.13], [7.22, 6.492, 22.392], [5.011, 5.305, 16.773], [3.718, 5.117, 20.925], [5.469, 7.78, 22.024], [0.289, 7.914, 18.754], [2.181, 5.469, 16.64], [4.059, 1.909, 14.448], [7.506, 2.326, 17.818], [0.222, -0.133, 20.925], [0.406, 5.91, 14.034], [1.316, 3.522, 15.03], [0.216, 3.682, 22.449], [5.467, 9.247, 20.636], [1.82, 1.274, 18.281], [5.665, 1.251, 18.363], [5.581, 6.936, 18.278], [2.131, 5.392, 14.627], [7.06, 4.073, 16.921], [7.147, 5.266, 18.609], [0.219, 6.493, 22.392], [3.72, 1.242, 22.398], [1.969, 3.996, 20.634], [9.14, 6.16, 14.992], [2.068, 7.076, 18.338], [8.971, 9.251, 20.632], [1.971, 1.27, 20.444], [8.972, 6.522, 20.438], [8.968, 2.53, 22.019], [0.22, 8.934, 22.45], [8.947, 0.871, 18.079], [7.216, 3.681, 22.445], [5.465, 1.268, 20.438], [7.22, 1.241, 22.389], [9.153, 6.946, 18.429], [0.323, 4.173, 17.096], [5.468, 6.519, 20.44], [10.447, 2.303, 17.669], [5.467, 2.531, 22.019], [8.968, 3.999, 20.631], [8.974, 1.271, 20.436], [0.218, 5.116, 20.924], [1.971, 6.518, 20.441], [7.219, -0.136, 20.923], [0.265, 0.104, 18.781], [3.719, 3.684, 22.452], [2.282, 3.239, 17.784], [7.218, 5.116, 20.924], [3.719, -0.134, 20.93], [5.026, 3.088, 17.819], [3.532, 9.768, 14.75], [3.864, 7.91, 18.6], [2.075, 8.25, 16.646], [2.298, 1.078, 16.153], [1.972, 9.245, 20.632], [8.97, 7.783, 22.02], [7.343, 7.823, 18.224], [3.718, 6.491, 22.396], [0.219, 1.242, 22.396], [5.466, 3.997, 20.63], [3.674, 0.534, 18.687], [7.219, 8.932, 22.449], [7.224, 0.046, 18.851], [3.38, 6.983, 14.43], [8.963, 10.308, 13.696], [6.773, 7.129, 10.254], [6.168, 3.306, 15.261], [3.723, 4.255, 17.586], [6.161, 6.458, 13.061], [10.033, 6.342, 16.684], [7.322, 8.902, 12.174], [8.702, -0.103, 16.346], [10.636, 5.182, 18.794], [3.969, 0.634, 15.728], [3.46, 8.276, 15.66], [4.105, 4.523, 14.201], [5.406, 0.446, 16.566], [7.209, 7.198, 11.929]]}, "run_times": ["melt and quench of 2 cells with the learned potential PET-MAD, 64 runs (156 atoms): 2,518 to 5,607 s each on 4 vCPUs (AMD EPYC, Intel Xeon).", "r²SCAN relaxation, 128 runs (156 atoms): 89 to 1,239 s each on 16 vCPUs (AMD EPYC, Intel Xeon).", "HSE06 single point, 3 runs (156 atoms): 444 to 1,556 s each on 16 vCPUs (AMD EPYC, Intel Xeon)."]}